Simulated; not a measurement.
{"formula": "MnB2", "space_group": "P6/mmm", "property": "electric field gradients and quadrupole couplings", "method": {"name": "r²SCAN", "program": "dft", "known_error": "In our tests on 74 crystals, none a known magnet or with a U, 83 quadrupole couplings lay typically 10% from the measured ones, but small ones can be far off, and in four salts with nearly degenerate d orbitals Fe's Mössbauer splittings were mostly 1.6 to 3 times too large."}, "notes": ["The gradients are for atoms at rest. Vzz is the tensor's principal value of largest size. A coupling is the size of eQVzz/h, for the isotope's tabulated quadrupole moment Q (Stone, IAEA, INDC(NDS)-0833, 2021).", "The gradients are those of the magnetic state, whose order, uneven filling of the orbitals or slight distortion can give a site a gradient or an asymmetry that the structure's symmetry forbids. Where it makes a site's atoms differ, the largest is given. An NQR line leaves out the hyperfine field of that order, which would split it.", "The remaining notes are on the crystal's structure and ground state.", "r²SCAN can give a metal moments that are too large, or that the real one lacks, and can choose the wrong order."], "caution": "Some of these results are doubtful; see the notes after them.", "structure": {"cell": {"a": 3.005, "c": 3.021}, "sites": [["Mn", "1a", 0, 0, 0], ["B", "2d", "1/3", "2/3", 0.5]], "relaxed_in": "r²SCAN", "starting_structure": "a measured one from the Crystallography Open Database"}, "values": {"sites": {"Mn": {"Vzz_1e21_V_per_m2": 3.4, "asymmetry": 0.0, "isotope": "55Mn", "quadrupole_coupling_size_MHz": 27.1, "highest_NQR_line_MHz": 8.13}, "B": {"Vzz_1e21_V_per_m2": 1.1, "asymmetry": 0.0, "Vzz_axis": "along c", "isotope": "11B", "quadrupole_coupling_size_MHz": 1.08, "highest_NQR_line_MHz": 0.539}}}, "ground_state": {"method": "r²SCAN", "program": "dft", "energy_above_hull_meV_per_atom": 3, "magnetic_order": "antiferromagnetic"}, "notes_on_the_results": {"notes": ["By Löwdin's projections, B's p orbital along the axis of Vzz holds 0.88 electrons, and the two across it 0.93 each on average. These counts move charge from anions to cations, so they compare only between sites with like neighbours, and to about 0.03 electron. So small an imbalance says little about the gradient.", "At Mn, a coarser mesh of k-points may change the gradient by up to a quarter, or by 0.04 × 10²¹ V/m² where it is small."]}, "run_times": {"this_property": ["r²SCAN single point with electric field gradients (6 atoms, 10,206 k-points, spin-polarised): 21 s on 16 vCPUs (Intel Xeon).", "r²SCAN single point with electric field gradients (6 atoms, 4,851 k-points, spin-polarised): 26 s on 4 vCPUs (AMD EPYC).", "r²SCAN single point (6 atoms, 2,048 k-points, spin-polarised): 14 s on 4 vCPUs (AMD EPYC).", "Together these used 8.3 vCPU-minutes."]}}